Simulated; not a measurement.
{"formula": "Y2ScRu", "space_group": "Pnma", "property": "plasma frequency and Fermi velocity", "method": {"name": "r²SCAN", "program": "The DFT code and BoltzTraP2 26.3.1", "known_error": "In our tests on 28 metals, its plasma frequencies missed the measured ones by 13% in the median and were mostly too high, most of all in the magnets Fe and FeSn, at 1.7 and 2.6 times the measured."}, "notes": ["BoltzTraP2 interpolated the bands from 1650 irreducible k-points. The sums over the Fermi surface are at 300 K, without spin–orbit coupling. The plasma frequency is Drude's, unscreened. All electrons are taken to have one mean free path λ, which isn't calculated. Correlations that make electrons heavier are left out."], "structure": {"cell": {"a": 7.099, "b": 9.05, "c": 6.243}, "sites": [["Y", "8d", 0.1786, 0.0636, 0.1755], ["Sc", "4c", 0.0493, 0.25, 0.6372], ["Ru", "4c", 0.3838, 0.25, 0.4911]], "relaxed_in": "r²SCAN", "starting_structure": "a calculated one from the Alexandria database"}, "values": {"plasma_frequency_eV": 1.71, "rms_fermi_velocity_1e5_m_per_s": 2.27, "resistivity_times_mean_free_path_1e-16_ohm_m2": 41.3, "lowest_plasma_frequency_eV": 1.66, "highest_plasma_frequency_eV": 1.75, "resistivity_times_mean_free_path_along_best_axis_1e-16_ohm_m2": 40.1, "resistivity_times_mean_free_path_along_worst_axis_1e-16_ohm_m2": 43.3}, "ground_state": {"method": "r²SCAN", "program": "dft", "energy_above_hull_meV_per_atom": 21, "magnetic_order": "none"}, "notes_on_the_results": {"notes": ["The plasma frequency is 1.75 eV along a, 1.74 along b and 1.66 along c, with a root mean square of 1.71. On their own k-mesh, these sums have 0.55 states per eV and atom at the Fermi level.", "The resistivity times λ is 40.1 × 10⁻¹⁶ Ω m² along c, 40.7 along b and 43.3 along a, with a harmonic mean of 41.3."]}, "run_times": {"this_property": ["r²SCAN single point with band energies, 10 runs (16 atoms, 120 k-points): from 14 s (bands at 45 k-points) to 66 s (bands at 825 k-points) on 16 vCPUs (AMD EPYC), summing to 7.3 min.", "BoltzTraP2, band interpolation and Boltzmann transport, 5 runs (16 atoms): from 3 s (11 bands, 45 irreducible k-points) to 18 s (12 bands, 1,650 irreducible k-points) on 4 vCPUs (AMD EPYC), summing to 31 s.", "Together these used 2.0 vCPU-hours."]}}